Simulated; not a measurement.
{"formula": "Cs3AuBrF", "space_group": "P2_1/m", "property": "orbital make-up of the electronic states", "method": {"name": "r²SCAN+rVV10, with Löwdin's projections of the states", "program": "our DFT code", "known_error": "In our tests on 61 crystals, our DFT code and VASP agreed within 0.05 eV on a centre and 1 point on a share nine times in ten, but another choice of orbitals often changes a share by 10 to 60% of itself, and typically moves a centre by 0.1 eV, or by 0.3 for an early metal's d and 0.7 for a metal's p."}, "notes": ["Our DFT code projects the states on free atoms' orbitals, made orthogonal by Löwdin's method, and our own script averages over energy, so counts and shares are approximate.", "A shell's centre is the mean energy of the middle 80% of its filled states, over all its element's atoms, and its marks are the means around their 10% and 90% points. Its count includes its share of the bonds, so a formally empty shell has one too.", "What a shell has below the lowest energy that is counted, as in the 2s bands of N, O and F, is left out, so its count can be short.", "Energies are from the valence-band top, and states are counted down to −12 eV, or −17 for Cs 5p. A shell may have gaps between its marks, so its centre is a mean and needn't be a level. Weight in a distant band can pull a mark far out, and the centre too.", "The shares of the highest filled and the lowest empty state are means over any states that are degenerate with them. Those within 0.3 eV can differ, since a flatter band nearby can outweigh that state.", "The empty d shell of Cs isn't projected on, so the other atoms' shares take in part of that weight.", "These states are calculated without spin–orbit coupling, which would split Au 5d, Br 4p and Cs 5p.", "The remaining notes are on the crystal's structure and ground state.", "In our tests on compounds of Rh, Ir, Pd, Pt or Au with oxygen or a halogen, the gap in r²SCAN+rVV10 was typically 30 to 50% narrower than HSE06's, which may itself be too wide."], "caution": "Some of these results are doubtful; see the notes after them.", "structure": {"cell": {"a": 10.356, "b": 4.927, "c": 10.586, "beta": 97.69}, "sites": [["Cs", "2e", 0.0961, 0.25, 0.3296], ["Cs", "2e", 0.3329, 0.25, 0.9991], ["Cs", "2e", 0.6009, 0.25, 0.3525], ["Au", "2e", 0.6632, 0.25, 0.7115], ["Br", "2e", 0.1471, 0.25, 0.6648], ["F", "2e", 0.5977, 0.25, 0.0981]], "relaxed_in": "r²SCAN+rVV10", "starting_structure": "a calculated one from the Alexandria database"}, "values": {"filled_shells": {"Cs 5p": {"electrons_per_atom": 6.0, "centre_eV": -7.11, "lower_mark_eV": -7.7, "upper_mark_eV": -6.4}, "Au 5d": {"electrons_per_atom": 10.0, "centre_eV": -0.99, "lower_mark_eV": -1.1, "upper_mark_eV": -0.9}, "Br 4p": {"electrons_per_atom": 5.8, "centre_eV": -1.36, "lower_mark_eV": -1.5, "upper_mark_eV": -1.2}, "F 2p": {"electrons_per_atom": 5.8, "centre_eV": -1.54, "lower_mark_eV": -2.3, "upper_mark_eV": -1.3}}, "shares_within_0.3_eV_of_the_valence_band_top_percent": {"Br 4p": 3, "F 2p": 2, "Au 5d": 1, "the rest": 94}, "shares_within_0.3_eV_of_the_conduction_band_bottom_percent": {"Br 4p": 2, "F 2p": 1, "the rest": 98}, "shares_of_the_highest_filled_state_percent": {"Br 4p": 2, "F 2p": 1, "the rest": 96}, "shares_of_the_lowest_empty_state_percent": {"Br 4p": 1, "the rest": 99}}, "ground_state": {"method": "r²SCAN+rVV10", "program": "our DFT code", "energy_above_hull_meV_per_atom": 121, "magnetic_order": "none"}, "notes_on_the_results": {"notes": ["The highest energy at which Cs 5p holds most of the states is −6.38 eV, and the next band begins 4.60 eV above that.", "The rest of the states lies in shells that aren't named, such as most elements' outer s, or in no orbital, as between the atoms. At the valence-band top and conduction-band bottom it is so large that the named shells are a poor description. Most metals' empty p shells aren't projected on, so their neighbours' counts and shares take in part of that weight."]}, "run_times": {"this_property": ["Our DFT code, r²SCAN+rVV10 single point with density of states (12 atoms, 45 k-points, 396-point k-mesh for the density of states): 43 s on 16 vCPUs (Intel Xeon)."]}}